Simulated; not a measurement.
{"formula": "Ti4Cu3Zn2", "space_group": "C2/m", "property": "altermagnetism and spin splitting", "method": {"name": "r²SCAN", "program": "dft", "known_error": "Its classing of a given order agreed with a second analysis for all 137 antiferromagnets in our tests, so it is as sure as the calculated order and structure."}, "notes": ["In the calculated order, spins are parallel out to 2.79 Å, and opposed in all of the Ti2–Ti2 pairs at 3.75 Å and in all of the Ti1–Ti2 pairs at 3.80 Å. An element's sites are numbered as they come in the structure. The real crystal's pattern can be another.", "The remaining notes are on the crystal's structure and ground state.", "r²SCAN can give a metal moments that are too large, or that the real one lacks, and can choose the wrong order."], "values": {"is_altermagnet": false, "largest_spin_moment_within_a_sphere_μB": 0.74}, "structure": {"cell": {"a": 8.651, "b": 4.024, "c": 7.971, "beta": 110.92}, "sites": [["Ti", "4i", 0.0236, 0, 0.3378], ["Ti", "4i", 0.341, 0, 0.1093], ["Cu", "2a", 0, 0, 0], ["Cu", "4i", 0.3457, 0, 0.448], ["Zn", "4i", 0.3083, 0, 0.7542]], "relaxed_in": "r²SCAN", "starting_structure": "a calculated one from the Alexandria database"}, "ground_state": {"method": "r²SCAN", "program": "dft", "energy_above_hull_meV_per_atom": 63, "magnetic_order": "antiferromagnetic"}, "notes_on_the_results": {"notes": ["It isn't an altermagnet, since a translation takes one spin's atoms to the other's, which makes the two spins' bands the same at every k-point. None of the orders that were searched is one."]}}